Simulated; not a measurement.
{"formula": "InSbO4", "space_group": "I4_1md", "property": "spin–orbit splittings at the band edges", "method": {"name": "r²SCAN with spin–orbit coupling", "program": "dft", "known_error": "In our tests on 11 semiconductors with no atom heavier than tellurium, r²SCAN's split-off energies were typically 5% under the measured ones (in Carrier and Wei, arXiv:cond-mat/0403409), while its gaps are usually too narrow, and its spin splittings have had only one test against measurement (Sakano et al., arXiv:1205.3005)."}, "notes": ["The bands, and so the gap, were made self-consistent with spin–orbit coupling, with no atom moved.", "The remaining notes are on the crystal's structure and ground state.", "The gap of an oxide of Zn, Cd, In or tetravalent Sn in r²SCAN is often half the real one."], "caution": "Some of these results are doubtful; see the notes after them.", "values": {"r²SCAN_gap_without_the_coupling_eV": 1.15, "r²SCAN_gap_with_the_coupling_eV": 1.15, "valence_top_at": "Γ", "conduction_bottom_at": "Γ", "valence_spin_splitting_meV": 0, "valence_spin_splitting_coefficient_α_eV_Å": "under 0.05", "conduction_spin_splitting_meV": 0, "conduction_spin_splitting_coefficient_α_eV_Å": 0.06}, "structure": {"cell": {"a": 6.745, "c": 6.471}, "sites": [["In", "4a", 0, 0, 0], ["Sb", "4a", 0, 0, 0.4865], ["O", "8b", 0, 0.1925, 0.2645], ["O", "8b", 0, 0.1928, 0.7264]], "relaxed_in": "r²SCAN", "starting_structure": "a calculated one from the Open Quantum Materials Database"}, "ground_state": {"method": "r²SCAN", "program": "dft", "energy_above_hull_meV_per_atom": 39, "magnetic_order": "none"}, "notes_on_the_results": {"notes": ["r²SCAN's gap with the coupling, 1.15 eV, is well under HSE06's with spin–orbit coupling, 2.21, which can make the spin splittings many times too large.", "Without the coupling, neither edge is a threefold level that lies clear of the other bands, so no split-off energy is given.", "Spins at the valence edge: the band's two branches lie within 1 meV of each other. Near Γ they have no splitting that is linear in k, or one with a coefficient under 0.05 eV Å.", "Spins at the conduction edge: the band's two branches lie within 1 meV of each other. Near Γ they part by 2αk, with a linear coefficient α of 0.06 eV Å across [0 0 1] and next to nothing along it. The spins circle round the point at right angles to k, in Rashba's pattern. Their component along any one axis makes up at most 50% of their squared length, with each direction of k weighted by its splitting squared. Rashba's pattern makes up 100% of the spins' squared length, with the same weights.", "The remaining notes are on the crystal's structure and ground state.", "The crystal lies 39 meV per atom above another structure of this formula, one from Alexandria in space group P2_1/c."]}, "run_times": {"this_property": ["r²SCAN+SOC single point with band energies (12 atoms, 4×4×4 k-mesh, with a search for the band edges over many further k-points): 18 s on 16 vCPUs (AMD EPYC)."]}}